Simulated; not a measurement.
{"property": "migration barrier, by several methods", "host": "Si3N4", "host_structure": "β-phase", "defect": "interstitial B", "charge": -1, "unpaired_electrons": 0, "definition": "The highest point of the lowest path that was found on which the guest can travel without end in at least one direction, counted from the defect's lowest form (a form is a relaxed local minimum), at a fixed charge and spin. As for diffusion in equilibrium, the path needn't pass through that form, though a guest that starts there has to get out of it first. The guest may take a host atom's site while that atom stays beside it (within 3.3 Å for the lowest form, unless the path has a lower one, and about 4.3 Å on the way, or 0.3 Å more in the larger cell). It leaves out the energy to form the defect, and any trapping at others. That path is r²SCAN's, for travel along [0 0 1]. A rough first look in r²SCAN tried the charges +3, +1 and −1. This one was taken as the lowest of those over part of the gap. It needn't be the stable one at a given Fermi level.", "in_every_method": "The structures are r²SCAN's, in fixed supercells on the host's r²SCAN lattice, and the other methods' values are at those. A method shares the doubts of those that it builds on. There is no zero-point, thermal or spin–orbit term, and the two functionals have no added dispersion term. The values are for supercells with no spin polarisation, and a state with opposite moments on two parts of the defect can be lower. A charged cell has a uniform background, and no correction, which would nearly cancel in a barrier.", "check_against_measurements": "Only the two functionals were set against measurements of anything like this defect. The search can miss a lower form or path, which no later method would mend, and a measured barrier can include trapping or be along a harder direction.", "methods": [{"method": "r²SCAN", "program": "dft", "how": "Plane-wave PAW DFT, on the host's r²SCAN lattice, with the supercell fixed and all atoms free. Forms were relaxed from many starts and joined by climbing-image elastic bands, in r²SCAN at 420 eV, in 126 sites with one mean-value k-point. The search then went on from its low forms and hops in 280 sites with the Γ point. In all it took 122 relaxations and 124 bands in r²SCAN. r²SCAN's barrier is from single points on the deciding structures, at 520 eV with one mean-value k-point. Those runs were made earlier, and aren't among the times below.", "known_error": "It missed 10 loosely measured barriers of interstitials, most in nitrides, by 0.43 eV on average (at worst 1.15 too low).", "barrier_eV": 0.86}, {"method": "HSE06", "program": "dft", "how": "r²SCAN's value, plus the change from r²SCAN to HSE06 in self-consistent single points, in 126 sites at 520 eV with one mean-value k-point.", "known_error": "With its own structures it did about as well as r²SCAN on those.", "barrier_eV": 0.84}, {"method": "RPA+ on r²SCAN's orbitals", "program": "dft", "how": "r²SCAN's value, plus the change from r²SCAN to exact exchange with random-phase correlation and a local short-range correction, evaluated once on r²SCAN's orbitals. That is for the whole cell of 126 sites at 500 eV, without the cores' correlation, at the one k-point (½, ½, 0).", "known_error": "It wasn't checked on this sort of defect, and was no nearer than r²SCAN to other guests' measured barriers. Another k-point moved its change by up to 0.24 eV in a test with a small gap, and by 0.03 or less in four others.", "barrier_eV": 0.96, "each_run_with_its_scf": ["24.6 minutes on 32 vCPUs, with 24 GiB", "24.8 minutes on 32 vCPUs, with 25 GiB"]}, {"method": "RPA+ on HSE06's orbitals", "program": "dft", "how": "HSE06's value, plus the change from HSE06 to exact exchange with random-phase correlation and a local short-range correction, evaluated once on HSE06's orbitals. That is for the whole cell of 126 sites at 500 eV, without the cores' correlation, at the one k-point (½, ½, 0).", "known_error": "It wasn't checked on this sort of defect, and was no nearer than r²SCAN to other guests' measured barriers. Other k-points moved its change by up to 0.05 eV in five hops in Si and Ge.", "barrier_eV": 0.97, "each_run_with_its_scf": ["27.6 minutes on 32 vCPUs, with 31 GiB", "28.2 minutes on 32 vCPUs, with 32 GiB"]}, {"method": "CCSD(T) embedded in RPA+", "program": "dft", "how": "The value in RPA+ on HSE06's orbitals, plus the change when coupled cluster with singles, doubles and perturbative triples replaces it for 52 electrons on and around 1 B, 6 N and 8 Si, in the same cell and at the same k-point. It keeps about 8 to 11 virtual natural orbitals for each occupied one, with an MP2 correction for more. The rest of the crystal stays in RPA+.", "known_error": "It wasn't checked on this sort of defect, and was no nearer than r²SCAN to other guests' measured barriers. A larger region or more virtual orbitals moved it by up to 0.03 eV in five simple closed-shell hops.", "barrier_eV": 0.95, "each_run_with_its_scf_and_rpa": ["54.4 minutes on 32 vCPUs, with 40 GiB", "60.3 minutes on 32 vCPUs, with 40 GiB"]}], "warnings_in_those_runs": {"correlation_precision": "With these settings, the correlated method runs partly below double precision."}, "structures": {"about": "r²SCAN's places in the smaller cell, in Å, of the atoms near the change, at the minimum and then at the saddle, where like atoms are paired by nearness. The saddle needn't lie beside the minimum, so the arrows needn't show a single hop, and an atom's periodic image may be nearer to the guest than the place that is shown. A star marks CCSD(T)'s region.", "unit_cell_ang": [[7.605, 0.0, 0.0], [-3.803, 6.587, 0.0], [0.0, 0.0, 2.906]], "supercell_ang": [[0.0, 0.0, 8.717], [0.0, 13.173, 0.0], [-11.408, -6.587, 0.0]], "atoms": ["B* 0.00 0.00 0.00 → 0.84 -2.53 0.21", "N* 1.18 -2.81 0.22 → 2.20 -2.43 0.22", "N* 0.05 1.22 0.68 → -0.25 0.11 0.22", "N* 3.92 -2.71 0.22 → 4.50 -3.13 0.22", "Si* 2.57 -3.80 0.22 → 2.96 -3.88 0.22", "Si* -1.08 0.45 1.81 → -1.11 0.27 1.66", "Si* -1.19 0.20 -1.44 → -1.11 0.27 -1.23", "Si* 1.49 -1.13 0.26 → 1.31 -0.76 0.21", "Si* -0.44 -3.38 0.21 → -0.69 -3.54 0.21", "Si* 4.74 -2.20 1.67 → 4.85 -2.26 1.67", "Si* 4.73 -2.20 -1.24 → 4.85 -2.26 -1.24", "Si* -1.17 2.64 0.27 → -1.30 2.86 0.22", "N* -1.75 2.03 1.86 → -1.35 1.97 1.71", "N* 6.32 -2.89 1.66 → 6.47 -2.81 1.73", "N* 6.32 -2.89 -1.23 → 6.47 -2.81 -1.30", "N -1.44 1.92 -1.33 → -1.35 1.97 -1.28", "N 2.21 -0.54 -1.25 → 2.07 -0.25 -1.29", "N 2.28 -0.58 1.71 → 2.07 -0.25 1.72", "Si 7.20 -3.35 0.21 → 7.16 -3.33 0.22", "N 0.09 3.89 0.23 → 0.13 3.85 0.22", "N -0.29 -5.10 0.21 → -0.42 -5.23 0.22", "N 2.58 -4.71 1.69 → 2.61 -4.73 1.68", "N 2.58 -4.71 -1.25 → 2.61 -4.73 -1.25", "N -1.29 -2.89 -1.24 → -1.45 -3.03 -1.27", "N -1.27 -2.90 1.65 → -1.45 -3.03 1.70", "N -0.26 -0.28 -2.82 → -0.30 -0.27 -2.68", "N 4.95 -0.48 -1.23 → 4.93 -0.53 -1.22", "N 1.13 -2.69 -2.69 → 1.11 -2.67 -2.63", "N 4.97 -0.48 1.66 → 4.93 -0.53 1.65", "N -0.22 -0.22 3.13 → -0.30 -0.27 3.12", "N 1.13 -2.68 3.12 → 1.11 -2.66 3.06", "N -2.60 -0.44 1.62 → -2.69 -0.47 1.66", "N -2.76 -0.50 -1.33 → -2.69 -0.47 -1.23", "N 3.91 -2.70 -2.68 → 3.94 -2.73 -2.67", "N 3.93 -2.71 3.12 → 3.94 -2.73 3.10", "Si 1.33 -0.97 -2.69 → 1.30 -0.92 -2.67", "Si 2.52 -3.73 3.12 → 2.51 -3.71 3.09", "Si 2.52 -3.73 -2.69 → 2.51 -3.71 -2.66", "Si -0.46 -3.35 -2.70 → -0.49 -3.37 -2.67", "Si -0.46 -3.35 3.11 → -0.49 -3.37 3.10"]}, "run_times": ["r²SCAN single point, in the DFT code, 2 runs (127 atoms): 12 s each on 16 vCPUs (AMD EPYC).", "HSE06 single point, in the DFT code, 2 runs (127 atoms): 59 to 64 s each on 16 vCPUs (AMD EPYC).", "RPA+ single point on r²SCAN's orbitals, in the DFT code, 2 runs (127 atoms): 1,474 to 1,488 s each on 32 vCPUs (AMD EPYC).", "RPA+ single point on HSE06's orbitals, in the DFT code, 2 runs (127 atoms): 1,658 to 1,691 s each on 32 vCPUs (AMD EPYC).", "CCSD(T) within RPA+ single point on HSE06's orbitals, in the DFT code, 2 runs (127 atoms): 3,268 to 3,617 s each on 32 vCPUs (AMD EPYC)."]}